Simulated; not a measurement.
{"material": "amorphous Sm₀.₇B₀.₃O₁.₅ on Si", "family": "amorphous insulators on silicon, germanium and other cubic channels", "design": {"channel": "Si", "host": "Sm", "guest": "B", "share": 0.3, "nitrogen": 0}, "what": "one cell of amorphous Sm₀.₇B₀.₃O₁.₅", "formula": "Sm28B12O60", "method": "Quenched from the melt with the learned potential PET-MAD, which also gave the vibrations, and relaxed with its cell in r²SCAN (our DFT code). The gap with vibrations is from one snapshot, so its difference from the gap at rest is noisy. A gap is at Γ. It passes over one filled level for every 20 anions, and up to as many empty ones that are spread over fewer than ten atoms. The optical permittivity is from r²SCAN in VASP.", "check_against_measurements": {"summary": "This method failed its check, against internal photoemission from one group on 12 channels and photoemission from seven groups on silicon. Between channels, a change in the insulator's conduction edge over the channel's valence edge was 0.68 eV off (root mean square), where 0.5 was allowed and predicting no change gives 0.70. A change of insulator was 0.69 eV off for electrons, against 0.64, and 0.87 for holes, against 0.92. Without silica, both were about twice as far off as predicting no change. Against internal photoemission, the conduction edges of insulators other than silica lay 0.5 eV too low on silicon, on average, and 0.5 eV too high on germanium. Barriers for holes were 0.7 eV too high on average, and Al₂O₃'s and HfO₂'s on silicon 0.9 to 2.3 eV too high. Nine of the alloy channels weren't compared, SiGe among them. The channel's gap, which the barrier for electrons subtracts, is unchecked, as are the density, the permittivity and the bonds.", "properties": {}}, "known_limit": "Where our DFT code holds a lanthanide's 4f shell in the core, it uses pslibrary's PAW files with an added f projector. That projector was set by agreement with VASP, so a repeat in VASP isn't wholly independent.", "caveats": ["The learned potential treated Sm as Y. DFT has Sm with its 4f shell in the core, so the edges leave out any 4f levels.", "By our own rule, a cell is partly crystallised if its cations' strongest Bragg peak is over half a perfect crystal's. Glassy ones have 0.15 to 0.4 of it, and some lie between.", "The hybrid's gaps of these glasses can miss those of real films by about 2 eV either way. Silica's is 9.9 eV against a measured 8.9 (Afanas'ev and Stesmans, 2000)."], "quench_ps": 13.8, "partly_crystallised": false, "density_g_cm3": 5.978, "optical_permittivity_zz": 3.444, "gap_ev": {"r2scan": 4.139, "hse06": 5.129, "dielectric_dependent_pbe0": 6.224, "dielectric_dependent_pbe0_with_vibrations": 6.016}, "cations": {"B": {"anions_around": 3.0, "median_bond_angstrom": 1.379}, "Sm": {"anions_around": 6.714, "median_bond_angstrom": 2.385}}, "largest_force_left_ev_angstrom": 0.048, "structure_from_learned_potential": {"lattice_angstrom": [[11.214, 0.0, 0.0], [0.0, 11.214, 0.0], [0.0, 0.0, 11.214]], "sites_fractional": [["O", 0.8543, 0.4187, 0.097], ["B", 0.2223, 0.2785, 0.5011], ["Sm", 0.0034, 0.0786, 0.861], ["B", 0.065, 0.3166, 0.6656], ["O", 0.6451, 0.8983, 0.5236], ["O", 0.3742, 0.7034, 0.8982], ["O", 0.615, 0.8781, 0.9891], ["B", 0.0858, 0.9149, 0.6302], ["B", 0.5718, 0.2349, 0.0182], ["Sm", 0.4319, 0.2783, 0.2703], ["O", 0.9341, 0.2415, 0.9344], ["O", 0.7608, 0.1841, 0.5376], ["Sm", 0.2067, 0.0288, 0.3455], ["Sm", 0.781, 0.9188, 0.6548], ["O", 0.1902, 0.4713, 0.9251], ["O", 0.7702, 0.9623, 0.2669], ["O", 0.1667, 0.606, 0.5394], ["O", 0.2644, 0.6579, 0.0791], ["Sm", 0.7105, 0.3394, 0.4249], ["O", 0.3468, 0.4529, 0.1912], ["Sm", 0.344, 0.0616, 0.035], ["B", 0.4813, 0.9645, 0.7657], ["O", 0.1227, 0.7183, 0.7671], ["O", 0.3782, 0.4566, 0.7424], ["O", 0.6905, 0.6362, 0.4909], ["Sm", 0.9899, 0.5567, 0.477], ["O", 0.5351, 0.4986, 0.8791], ["Sm", 0.9492, 0.164, 0.4601], ["O", 0.6348, 0.3889, 0.6121], ["Sm", 0.5925, 0.7137, 0.8964], ["O", 0.5961, 0.0002, 0.7531], ["O", 0.653, 0.2476, 0.9247], ["Sm", 0.4741, 0.5931, 0.2665], ["O", 0.7034, 0.7473, 0.7308], ["O", 0.1311, 0.9813, 0.7213], ["O", 0.1311, 0.9008, 0.5188], ["O", 0.4171, 0.636, 0.4644], ["Sm", 0.8728, 0.603, 0.1658], ["O", 0.9835, 0.8417, 0.6628], ["O", 0.7221, 0.6336, 0.0276], ["O", 0.2483, 0.8979, 0.0018], ["Sm", 0.5395, 0.7559, 0.5744], ["Sm", 0.9855, 0.4266, 0.9323], ["O", 0.4399, 0.8599, 0.7102], ["Sm", 0.2446, 0.7476, 0.4271], ["O", 0.8624, 0.4294, 0.5394], ["B", 0.1758, 0.235, 0.044], ["O", 0.8799, 0.9854, 0.491], ["O", 0.4, 0.0164, 0.8423], ["B", 0.482, 0.5146, 0.7711], ["O", 0.3845, 0.7699, 0.2704], ["O", 0.1291, 0.833, 0.2798], ["Sm", 0.9332, 0.2016, 0.1472], ["O", 0.365, 0.9132, 0.4194], ["O", 0.1024, 0.3141, 0.1052], ["O", 0.02, 0.0698, 0.2864], ["O", 0.9961, 0.8965, 0.9569], ["O", 0.8598, 0.2598, 0.3151], ["O", 0.8615, 0.694, 0.3746], ["Sm", 0.4619, 0.4536, 0.5387], ["O", 0.4757, 0.6433, 0.0688], ["O", 0.3289, 0.3187, 0.4592], ["O", 0.043, 0.4061, 0.743], ["O", 0.8509, 0.0218, 0.04], ["O", 0.9482, 0.6343, 0.6716], ["Sm", 0.6708, 0.8387, 0.1666], ["Sm", 0.9377, 0.8928, 0.3337], ["Sm", 0.1576, 0.4999, 0.1548], ["Sm", 0.7548, 0.5545, 0.6679], ["O", 0.5369, 0.124, 0.0498], ["B", 0.0172, 0.7276, 0.7043], ["Sm", 0.1146, 0.7883, 0.0842], ["O", 0.8978, 0.8238, 0.1286], ["B", 0.4301, 0.8715, 0.3219], ["O", 0.293, 0.2589, 0.0147], ["B", 0.3684, 0.6778, 0.0189], ["O", 0.5841, 0.2045, 0.3494], ["O", 0.1599, 0.1858, 0.4562], ["B", 0.7401, 0.6685, 0.3862], ["Sm", 0.269, 0.8596, 0.8172], ["O", 0.8236, 0.0688, 0.78], ["Sm", 0.7892, 0.2641, 0.7118], ["O", 0.1348, 0.1236, 0.0169], ["O", 0.9938, 0.2193, 0.6591], ["O", 0.0229, 0.6059, 0.0508], ["O", 0.5333, 0.9217, 0.2837], ["O", 0.3235, 0.115, 0.2252], ["O", 0.5356, 0.336, 0.0786], ["Sm", 0.3714, 0.4361, 0.9859], ["O", 0.6756, 0.668, 0.2799], ["O", 0.5322, 0.5916, 0.6924], ["O", 0.0338, 0.54, 0.2906], ["Sm", 0.6821, 0.0465, 0.9228], ["Sm", 0.1922, 0.532, 0.7308], ["B", 0.9104, 0.9137, 0.0415], ["O", 0.5403, 0.4367, 0.3621], ["Sm", 0.6975, 0.4407, 0.9872], ["O", 0.1682, 0.3419, 0.597], ["O", 0.8033, 0.4421, 0.8239], ["Sm", 0.6671, 0.0419, 0.4021]]}, "structure_after_r2scan": {"lattice_angstrom": [[11.316, 0.009, -0.435], [0.009, 11.998, 0.081], [-0.435, 0.081, 10.86]], "sites_fractional": [["O", 0.8784, 0.4374, 0.1026], ["B", 0.2016, 0.2772, 0.4848], ["Sm", 0.0092, 0.0818, 0.8638], ["B", 0.0588, 0.3338, 0.6527], ["O", 0.6254, 0.918, 0.5183], ["O", 0.3286, 0.6928, 0.9065], ["O", 0.6314, 0.875, 0.9737], ["B", 0.0605, 0.9025, 0.616], ["B", 0.5834, 0.2367, 0.0193], ["Sm", 0.4189, 0.2781, 0.2613], ["O", 0.9276, 0.2413, 0.9382], ["O", 0.7654, 0.1923, 0.5455], ["Sm", 0.2113, 0.0148, 0.3578], ["Sm", 0.7714, 0.9192, 0.6645], ["O", 0.1934, 0.4584, 0.946], ["O", 0.7484, 0.9372, 0.2674], ["O", 0.1766, 0.6351, 0.5792], ["O", 0.2871, 0.6754, 0.1243], ["Sm", 0.7078, 0.3401, 0.4229], ["O", 0.368, 0.4557, 0.156], ["Sm", 0.3612, 0.0426, 0.0597], ["B", 0.4897, 0.9554, 0.7698], ["O", 0.0994, 0.747, 0.8019], ["O", 0.3667, 0.4695, 0.7485], ["O", 0.681, 0.6395, 0.4728], ["Sm", 0.0124, 0.5425, 0.5001], ["O", 0.5295, 0.5164, 0.8878], ["Sm", 0.9578, 0.158, 0.4815], ["O", 0.6281, 0.3902, 0.6176], ["Sm", 0.5887, 0.7182, 0.8746], ["O", 0.5972, 0.9993, 0.7521], ["O", 0.6534, 0.2499, 0.9198], ["Sm", 0.487, 0.5869, 0.2614], ["O", 0.6984, 0.7458, 0.7088], ["O", 0.1007, 0.9771, 0.7029], ["O", 0.1134, 0.8829, 0.5097], ["O", 0.3916, 0.6159, 0.4333], ["Sm", 0.8867, 0.6193, 0.1569], ["O", 0.9666, 0.827, 0.6447], ["O", 0.7302, 0.6338, 0.0087], ["O", 0.2375, 0.9104, 0.9826], ["Sm", 0.5342, 0.7601, 0.5431], ["Sm", 0.9887, 0.4157, 0.9301], ["O", 0.4556, 0.8489, 0.7226], ["Sm", 0.22, 0.7214, 0.4043], ["O", 0.8488, 0.4515, 0.5286], ["B", 0.1868, 0.2247, 0.0729], ["O", 0.8708, 0.9913, 0.4982], ["O", 0.409, 0.0062, 0.84], ["B", 0.4712, 0.5274, 0.7734], ["O", 0.5244, 0.7724, 0.3234], ["O", 0.1252, 0.8468, 0.2591], ["Sm", 0.9499, 0.1922, 0.1555], ["O", 0.3633, 0.872, 0.3896], ["O", 0.1251, 0.3063, 0.1321], ["O", 0.0181, 0.063, 0.3052], ["O", 0.9725, 0.9033, 0.9436], ["O", 0.8587, 0.2453, 0.3201], ["O", 0.8684, 0.6783, 0.38], ["Sm", 0.4415, 0.4517, 0.5366], ["O", 0.4849, 0.6912, 0.067], ["O", 0.2983, 0.3291, 0.4432], ["O", 0.0643, 0.4277, 0.7196], ["O", 0.8668, 0.0246, 0.0613], ["O", 0.9539, 0.6325, 0.6937], ["Sm", 0.6468, 0.8121, 0.1645], ["Sm", 0.9356, 0.8902, 0.3375], ["Sm", 0.1767, 0.5026, 0.1575], ["Sm", 0.7518, 0.555, 0.6618], ["O", 0.5471, 0.1336, 0.0525], ["B", 0.0038, 0.7335, 0.7173], ["Sm", 0.1124, 0.7884, 0.0595], ["O", 0.8984, 0.8254, 0.1225], ["B", 0.4457, 0.8603, 0.3025], ["O", 0.3025, 0.2394, 0.0399], ["B", 0.3659, 0.6884, 0.0325], ["O", 0.5786, 0.2046, 0.3436], ["O", 0.1771, 0.1678, 0.4829], ["B", 0.7492, 0.6478, 0.3755], ["Sm", 0.2665, 0.8699, 0.7971], ["O", 0.8204, 0.0726, 0.7887], ["Sm", 0.7716, 0.2617, 0.7356], ["O", 0.1323, 0.1264, 0.0413], ["O", 0.002, 0.2388, 0.6835], ["O", 0.0407, 0.6072, 0.0385], ["O", 0.4628, 0.9238, 0.2007], ["O", 0.319, 0.1138, 0.2449], ["O", 0.553, 0.3308, 0.0808], ["Sm", 0.3759, 0.3976, 0.9626], ["O", 0.698, 0.6247, 0.2573], ["O", 0.516, 0.5953, 0.6865], ["O", 0.0913, 0.587, 0.3156], ["Sm", 0.6868, 0.0464, 0.9382], ["Sm", 0.1887, 0.5778, 0.7778], ["B", 0.9076, 0.9175, 0.0431], ["O", 0.5285, 0.4272, 0.3635], ["Sm", 0.7027, 0.4459, 0.9945], ["O", 0.1109, 0.347, 0.5352], ["O", 0.8061, 0.4378, 0.8268], ["Sm", 0.6803, 0.0544, 0.3996]]}, "run_times": ["r²SCAN and HSE06 on the channel's crystal in our DFT code (8 atoms): 26 s on 16 vCPUs (Intel Xeon).", "melt, quench and vibrations of the glass with PET-MAD, 6 runs (100 atoms): 1,105 to 3,260 s each on 4 vCPUs (AMD EPYC, Intel Xeon).", "r²SCAN relaxation of the glass in our DFT code, 6 runs (100 atoms): 294 to 645 s each on 16 vCPUs (AMD EPYC, Intel Xeon).", "levels of the glass in our DFT code, once with HSE06 and twice with dielectric-dependent PBE0, 6 runs (100 atoms): 169 to 279 s each on 16 vCPUs (AMD EPYC, Intel Xeon).", "melt and quench of the insulator on the channel with PET-MAD, 10 runs (219 atoms): 625 to 1,197 s each on 16 vCPUs (AMD EPYC, Intel Xeon).", "r²SCAN relaxation of the stack in our DFT code, 10 runs (219 atoms): 126 to 310 s each on 16 vCPUs (AMD EPYC, Intel Xeon)."]}